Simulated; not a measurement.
{"subject": "Diffusion of one Al adatom at a close-packed step of Fe(110)", "series": ["Adatoms at a close-packed step of Fe(110), in which the adatom changes", "Al adatoms at a close-packed step of metals' bcc (110) faces, in which the substrate's metal changes"], "substrate": "The cell has Fe₈₀ and one adatom, in 9.91 × 10.70 Å at 90°, and is 24.0 Å high. It was cut from the bcc crystal (a = 2.861 Å in RPBE), with close-packed rows along x, and its lowest 40 atoms are held. The slab is the vicinal (5 4 1) face, whose straight steps have no kinks and lie only four or five rows apart. In RPBE the slab's moments of over 0.3 μB are all parallel. The clean slab was relaxed in each semilocal method, also from one random shake, which found nothing lower by over 0.02 eV. No other reconstruction was tried, whatever the real face does.", "method": {"RPBE": "Plane-wave PAW in the DFT code, with a cutoff of 420 eV (the middle of a smooth one), 3 × 3 k-points centred on Γ, Gaussian smearing of 0.15 eV extrapolated to zero, and a dipole correction. Spin is collinear, with a free moment. Each site and saddle is converged to 0.03 eV/Å on DFT's own forces, and each saddle's DFT curvature along its path is negative or nearly zero, unless a doubt says otherwise. Forces had an SCF tolerance of 1e-6 eV an atom, which is looser than the default. Each energy had the default, and the program's search for lower electronic states. In a magnetic slab that search keeps the order of the slab's moments.", "r²SCAN+rVV10": "Converged in the same way at its own lattice constant (-0.2%), with a cutoff of 510 eV. Its points began at RPBE's, and it had no search of its own for other sites or paths.", "search": "The learned potential PET-OMat-S v1.0.0, corrected to this case's 30 RPBE points, proposed the structures. From 20 unlike places it found 4 sites and traced 6 paths between sites, and 1 exchange with one surface atom, of which DFT followed the lowest if it came within about 0.6 eV of the hops. Every energy here is DFT's, but which sites a saddle joins, and the stability of each point in other directions, rest on that corrected potential.", "left_out": "The energies have no zero-point or thermal part, and no spin–orbit coupling. The cell is neutral, and the surface has no defects but those named."}, "known_errors": ["Against 5 measured barriers along steps, r²SCAN+rVV10's median error is 35% (0.27 eV), and against 10 measured Ehrlich–Schwoebel barriers it is 0.15 eV (120% of their mean size), with 0.68 eV the worst. PBEsol's are 39% and 136%, and RPBE's 30% and 98%. Always guessing the median measured value would err by 18% and 0.05 eV (44%), so both miss our marks. It was noticed afterwards that one measured descent probably counts from a trap at the step's brink. Counted so, r²SCAN+rVV10's median error falls to 0.10 eV (85%), which still misses. Real steps have kinks, at which descent can be easier. On flat faces, mostly of metals, r²SCAN+rVV10's barriers have a median error of 26% against 87 measurements, which misses our mark of 20%.", "Against 26 measured adsorption energies of metal atoms, nearly all on metals, r²SCAN+rVV10's median error is 26% (0.53 eV; always guessing the measured median gives 15%), and it binds too strongly in 21. That misses our mark of 10%.", "A harder search from other starts, begun on another potential, was made for 7 random cases of this sort (1 slower one had not ended, and may do worse). It changed none of 27 barriers by over 0.03 eV, and 1 more had a value in only one of the searches. Rearranged structures are only met by chance, and it met one over 0.1 eV below the usual search's lowest in none of those cases.", "In 4 random cases at steps, one more layer with a finer k-mesh and more vacuum changed barriers by a mean of 0.02 eV (4% of their mean size) and at most 0.05 eV, and adsorption energies by a mean of 0.01 eV (1% or less of their mean size) and at most 0.01 eV. It changed one case's Ehrlich–Schwoebel barriers by more, from +0.09 to -0.06 eV by a hop, and from -0.07 to -0.16 by exchange. Wider terraces weren't tried. "], "meanings": "An adsorption energy is from the clean slab and the free atom, and is negative where the atom binds. The terrace's hop runs along the step, between the first and second rows behind the edge's own. A barrier for descending counts from the lowest site at the brink, or from the terrace's if the brink has none. An Ehrlich–Schwoebel barrier is the descent's saddle less that of the terrace's hop. In an exchange the adatom takes the place of an atom of the edge, and pushes it out to the step's foot. Exchange on the terrace and along the foot isn't covered, though on some (100) faces it is the terrace's easier move.", "energies_eV": {"barrier for hopping on the terrace": {"RPBE": 0.184, "r²SCAN+rVV10": 0.243}, "barrier for hopping along the step's foot": {"RPBE": 0.23, "r²SCAN+rVV10": 0.249}, "barrier for descending by a hop": {"RPBE": 0.797, "r²SCAN+rVV10": 0.867}, "Ehrlich–Schwoebel barrier, by a hop": {"RPBE": 0.752, "r²SCAN+rVV10": 0.92}, "barrier for descending by exchange": {"RPBE": 0.227, "r²SCAN+rVV10": 0.204}, "Ehrlich–Schwoebel barrier, by exchange": {"RPBE": 0.181, "r²SCAN+rVV10": 0.257}, "energy at the step's foot, from the terrace": {"RPBE": -0.616, "r²SCAN+rVV10": -0.541}, "adsorption energy at the step's foot": {"RPBE": -4.08, "r²SCAN+rVV10": -4.655}}, "rates_per_second": {"about": "At 25, 100, 250 and 400 °C, for crossing one copy of that saddle from the site that its barrier counts from, by transition-state theory with no tunnelling or recrossing. Every method takes RPBE's prefactors, which treat the adatom alone, on a held slab, as a quantum harmonic oscillator. The prefactors haven't been checked against measurements, and an error of 0.1 eV in a barrier changes a rate 49-fold at 25 °C and 5.6-fold at 400 °C.", "hopping on the terrace": {"prefactor": "3.5e12, 3.5e12, 3.5e12, 3.5e12 (from vibrations of 3.0, 4.9 and 7.9 THz at the site, and 4.2 and 8.0 THz across the saddle)", "RPBE": "2.7e9, 1.1e10, 5.9e10, 1.5e11", "r²SCAN+rVV10": "2.8e8, 1.8e9, 1.6e10, 5.3e10"}, "hopping along the step's foot": {"prefactor": "4.1e12, 4.0e12, 4.0e12, 4.0e12 (from vibrations of 3.9, 7.0 and 7.6 THz at the site, and 6.8 and 7.7 THz across the saddle)", "RPBE": "5.3e8, 3.2e9, 2.4e10, 7.6e10", "r²SCAN+rVV10": "2.5e8, 1.8e9, 1.6e10, 5.5e10"}, "descending by a hop": {"prefactor": "5.6e12, 5.6e12, 5.5e12, 5.5e12 (from vibrations of 3.0, 4.7 and 7.9 THz at the site, and 2.8 and 7.4 THz across the saddle)", "RPBE": "1.9e-1, 9.6e1, 1.2e5, 5.9e6", "r²SCAN+rVV10": "1.2e-2, 1.1e1, 2.4e4, 1.8e6"}, "descending by exchange": {"prefactor": "3.5e12, 3.5e12, 3.5e12, 3.5e12 (assumed to be that for hopping on the terrace, so these rates may be tenfold off or more)", "RPBE": "5.1e8, 3.0e9, 2.3e10, 7.0e10", "r²SCAN+rVV10": "1.3e9, 6.2e9, 3.8e10, 1.0e11"}}, "sites_and_saddles_in_RPBE": {"terrace site": {"nearest_neighbours_A": "1 Fe at 2.40, 1 Fe at 2.42, 1 Fe at 2.65, 1 Fe at 2.70", "distance_beyond_the_edge's_row_A": -3.54, "height_over_the_edge's_row_A": 1.88, "most_displaced_atom_of_the_slab": "Fe, by 0.11 Å", "adatom's_Bader_charge_e": 0.65, "adatom's_Hirshfeld_moment_muB_along_the_top_layer's": -0.06, "change_in_the_work_function_eV": -0.13, "atoms_around_the_adatom_A": "Al 0.00 0.00 0.00; Fe 0.87 0.80 -2.09; Fe -0.83 -1.61 -1.62; Fe -1.60 0.74 -1.98; Fe 1.64 -1.51 -1.53; Fe 0.01 -0.75 -3.80; Fe 0.01 3.09 -2.35; Fe -3.28 -1.54 -1.52; Fe 3.31 0.76 -1.97; Fe 0.13 -3.84 -1.17"}, "saddle on the terrace": {"energy_over_the_terrace_site_eV": 0.184, "nearest_neighbours_A": "1 Fe at 2.39, 1 Fe at 2.41", "distance_beyond_the_edge's_row_A": -3.53, "height_over_the_edge's_row_A": 1.98, "most_displaced_atom_of_the_slab": "Fe, by 0.12 Å", "adatom's_Bader_charge_e": 0.64, "adatom's_Hirshfeld_moment_muB_along_the_top_layer's": 0.01, "change_in_the_work_function_eV": -0.13, "adatom's_rough_share_of_the_motion_along_the_path": 0.98, "atoms_around_the_adatom_A": "Al 0.00 0.00 0.00; Fe -0.44 0.76 -2.22; Fe 0.47 -1.60 -1.74; Fe 2.00 0.72 -2.01; Fe -1.98 -1.50 -1.59; Fe -2.89 0.76 -2.09; Fe 2.92 -1.57 -1.64; Fe 1.23 3.05 -2.46; Fe -1.25 3.08 -2.47; Fe 1.25 -0.76 -3.90; Fe -1.25 -0.77 -3.90; Fe -1.09 -3.81 -1.29"}, "site at the brink": {"energy_over_the_terrace_site_eV": 0.139, "nearest_neighbours_A": "1 Fe at 2.40, 1 Fe at 2.46, 1 Fe at 2.62, 1 Fe at 2.75", "distance_beyond_the_edge's_row_A": -1.26, "height_over_the_edge's_row_A": 1.89, "most_displaced_atom_of_the_slab": "Fe, by 0.13 Å", "adatom's_Bader_charge_e": 0.63, "adatom's_Hirshfeld_moment_muB_along_the_top_layer's": -0.08, "change_in_the_work_function_eV": -0.03, "atoms_around_the_adatom_A": "Al 0.00 0.00 0.00; Fe 0.88 0.74 -2.10; Fe -0.73 -1.68 -1.64; Fe -1.59 0.67 -1.97; Fe 1.69 -1.49 -1.57; Fe -0.01 3.01 -2.40; Fe 0.00 -0.83 -3.81; Fe -3.20 -1.55 -1.60; Fe 3.33 0.70 -1.96"}, "saddle of the descent by a hop": {"energy_over_the_terrace_site_eV": 0.936, "nearest_neighbours_A": "1 Fe at 2.37, 1 Fe at 2.52", "distance_beyond_the_edge's_row_A": 0.99, "height_over_the_edge's_row_A": 1.75, "most_displaced_atom_of_the_slab": "Fe, by 0.15 Å", "adatom's_Bader_charge_e": 0.58, "adatom's_Hirshfeld_moment_muB_along_the_top_layer's": -0.05, "change_in_the_work_function_eV": -0.04, "adatom's_rough_share_of_the_motion_along_the_path": 0.98, "atoms_around_the_adatom_A": "Al 0.00 0.00 0.00; Fe -0.98 0.71 -2.04; Fe 1.48 0.65 -1.93; Fe 0.48 -0.90 -3.56; Fe 0.57 2.94 -2.25; Fe -3.42 0.63 -1.86; Fe -1.92 2.96 -2.27"}, "saddle of the descent by exchange": {"energy_over_the_terrace_site_eV": 0.365, "nearest_neighbours_A": "1 Fe at 2.44, 1 Fe at 2.45, 1 Fe at 2.50, 1 Fe at 2.70", "distance_beyond_the_edge's_row_A": -1.0, "height_over_the_edge's_row_A": 1.64, "most_displaced_atom_of_the_slab": "Fe, by 0.78 Å", "adatom's_Bader_charge_e": 0.66, "adatom's_Hirshfeld_moment_muB_along_the_top_layer's": -0.06, "change_in_the_work_function_eV": -0.07, "adatom's_rough_share_of_the_motion_along_the_path": 0.26, "atoms_around_the_adatom_A": "Al 0.00 0.00 0.00; Fe 1.17 1.07 -1.86; Fe -0.35 -2.06 -1.30; Fe -1.35 1.00 -1.85; Fe 2.00 -1.20 -1.37; Fe -2.73 -1.18 -1.38; Fe 0.27 -0.54 -3.54; Fe 0.26 3.32 -2.21; Fe 3.62 1.00 -1.78"}, "site at the step's foot": {"energy_over_the_terrace_site_eV": -0.616, "nearest_neighbours_A": "1 Fe at 2.45, 1 Fe at 2.46, 1 Fe at 2.51, 1 Fe at 2.72, 1 Fe at 2.73, 1 Fe at 2.78", "distance_beyond_the_edge's_row_A": 2.32, "height_over_the_edge's_row_A": -0.04, "most_displaced_atom_of_the_slab": "Fe, by 0.14 Å", "adatom's_Bader_charge_e": 0.74, "adatom's_Hirshfeld_moment_muB_along_the_top_layer's": -0.15, "change_in_the_work_function_eV": 0.01, "atoms_around_the_adatom_A": "Al 0.00 0.00 0.00; Fe 0.81 0.78 -2.18; Fe -0.84 -1.58 -1.69; Fe -0.72 2.38 -0.36; Fe 1.62 -1.49 -1.61; Fe -1.69 0.74 -2.01; Fe 1.69 2.17 -0.40; Fe -3.19 2.27 -0.39; Fe 3.27 0.75 -2.09; Fe -3.30 -1.51 -1.60; Fe -0.01 -0.76 -3.90; Fe 0.01 -3.82 -1.19; Fe 0.01 3.08 -2.58"}, "saddle along the step's foot": {"energy_over_the_terrace_site_eV": -0.386, "nearest_neighbours_A": "1 Fe at 2.43, 1 Fe at 2.45, 1 Fe at 2.49", "distance_beyond_the_edge's_row_A": 2.37, "height_over_the_edge's_row_A": 0.06, "most_displaced_atom_of_the_slab": "Fe, by 0.12 Å", "adatom's_Bader_charge_e": 0.77, "adatom's_Hirshfeld_moment_muB_along_the_top_layer's": -0.12, "change_in_the_work_function_eV": 0.02, "adatom's_rough_share_of_the_motion_along_the_path": 0.95, "atoms_around_the_adatom_A": "Al 0.00 0.00 0.00; Fe 0.41 -1.54 -1.84; Fe -0.49 0.80 -2.26; Fe 0.53 2.38 -0.51; Fe -1.88 2.23 -0.47; Fe 1.97 0.77 -2.12; Fe -2.02 -1.46 -1.67; Fe 2.87 -1.51 -1.69; Fe -2.95 0.78 -2.19; Fe 3.00 2.31 -0.47; Fe -1.22 -3.79 -1.31"}}, "clean_surface": {"work_function_eV": {"RPBE": 4.31, "r²SCAN+rVV10": 4.61}, "largest_Hirshfeld_moment_of_an_atom_muB": {"RPBE": 3.01, "r²SCAN+rVV10": 3.13}}, "free_atom": {"moment_muB": {"RPBE": 1.0, "r²SCAN+rVV10": 1.0}}, "run_times": ["r²SCAN+rVV10 relaxation of a bulk metal in the DFT code (1 atoms): 10 s on 8 vCPUs (AMD EPYC).", "r²SCAN+rVV10 relaxation of a clean slab (80 atoms): 50 s on one H100.", "RPBE relaxation of a bulk metal in the DFT code (1 atoms): 7 s on 8 vCPUs (AMD EPYC).", "RPBE relaxation of a clean slab, 2 runs (80 atoms): 13 to 34 s each on one H100.", "search for sites and paths on the learned potential PET-OMat-S v1.0.0 (81 atoms): 84 s on 8 vCPUs (Intel Xeon).", "RPBE single points that steer the search in the DFT code, 6 runs (81 atoms): 14 to 23 s each on one H100.", "search for sites and paths on the learned potential PET-OMat-S v1.0.0, corrected to the DFT points so far, 3 runs (81 atoms): 136 to 269 s each on 8 vCPUs (AMD EPYC, Intel Xeon).", "RPBE points that settle a minimum, and its search for lower states, in the DFT code, 3 runs (81 atoms): 28 to 44 s each on one H100.", "RPBE points that settle a saddle, and its search for lower states, in the DFT code, 4 runs (81 atoms): 33 to 45 s each on one H100.", "RPBE single point of a clean slab, with the search for lower states, in the DFT code (80 atoms): 22 s on one H100.", "RPBE states of a free atom in the DFT code (1 atoms): 41 s on 8 vCPUs (AMD EPYC).", "RPBE single points for the adatom's vibrations in the DFT code, 6 runs (81 atoms): 30 to 41 s each on one H100.", "r²SCAN+rVV10 single point of a clean slab, with the search for lower states, in the DFT code (80 atoms): 30 s on one H100.", "r²SCAN+rVV10 states of a free atom in the DFT code (1 atoms): 249 s on 8 vCPUs (AMD EPYC).", "r²SCAN+rVV10 points that settle a minimum, and its search for lower states, in the DFT code, 3 runs (81 atoms): 41 to 53 s each on one H100.", "r²SCAN+rVV10 points that settle a saddle, and its search for lower states, in the DFT code, 4 runs (81 atoms): 49 to 57 s each on one H100."]}